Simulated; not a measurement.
{"formula": "Be4B6O12S", "space_group": "I-43m", "property": "relaxed structure and formation energy", "method": {"name": "r²SCAN", "program": "dft", "known_error": "On oxides and halides in our tests, it missed measured formation enthalpies by 0.07 eV per atom and volumes by 1% on average. Its competing phases and elements may have used any of our builds. Put on one zero, their energies agreed within 0.13 meV per atom in nine of ten, but about one magnetic run in fifty ended in another state."}, "notes": ["A learned potential took the relaxation's first steps, and DFT finished it. No distortion of lower symmetry was looked for, except any that an order of spins or orbitals brings, so the crystal may be unstable against one.", "The hull is built from a list of measured and predicted phases of these elements, in the same method. Most of those were relaxed by a learned potential and then loosely by DFT, which in a few left the potential's cell as it was.", "Our list of phases has no other structure of this formula, so none was compared.", "The gap in r²SCAN is typically 20 to 30% too narrow, by our tests."], "structure": {"cell": {"a": 7.159}, "sites": [["Be", "8c", 0.1755, 0.1755, 0.1755], ["B", "12d", 0.25, 0.5, 0], ["O", "24g", 0.1367, 0.1367, 0.3973], ["S", "2a", 0, 0, 0]], "relaxed_in": "r²SCAN", "before_relaxation": {"source": "a guess, made by putting other elements into another crystal's structure, and relaxing or resizing it with learned potentials", "space_group": "I-43m", "cell": {"a": 7.163}, "sites": [["Be", "8c", 0.1756, 0.1756, 0.1756], ["B", "12d", 0.25, 0.5, 0], ["O", "24g", 0.1367, 0.1367, 0.3977], ["S", "2a", 0, 0, 0]]}}, "values": {"formation_energy_eV_per_atom": -2.624, "energy_above_hull_meV_per_atom": 0, "cohesive_energy_eV_per_atom": 6.51, "band_gap_eV": 8.24, "gap_is_direct": true, "least_direct_gap_eV": 8.24, "density_g_per_cm3": 2.94, "volume_Å3_per_atom": 7.98, "magnetic_order": "none", "dimensions_of_bonding": 3, "is_polar": false, "nearest_neighbours_Å": {"B–O": 1.47, "Be–O": 1.64, "Be–S": 2.18}, "neighbours": {"Be": "3 O at 1.64 Å and 1 S at 2.18 Å [BeO₃S tetrahedron]", "B": "4 O at 1.47 Å", "O": "2 B at 1.47 Å (119° apart) and 1 Be at 1.64 Å", "S": "4 Be at 2.18 Å"}, "shortest_distances_of_other_pairs_Å": {"Be–Be": 3.55}, "lowest_mixture_of_other_formulas": [{"formula": "BeB2O4", "space_group": "R-3", "share_of_atoms": 0.812, "formation_energy_eV_per_atom": -2.705, "structure_is_from": "our own calculations"}, {"formula": "BeO", "space_group": "P6_3mc", "share_of_atoms": 0.116, "formation_energy_eV_per_atom": -2.978, "structure_is_from": "the Materials Project"}, {"formula": "B2S3", "space_group": "Cm", "share_of_atoms": 0.072, "formation_energy_eV_per_atom": -0.5, "structure_is_from": "our own calculations"}], "energy_above_that_mixture_meV_per_atom": -47}, "notes_on_the_results": {"notes": ["Through its 3 O and 1 S, Be shares corners with 3 Be (Be–S–Be 109°) and 6 B. Through its 4 O, B shares corners with 4 Be and 4 B (B–O–B 119°).", "The formation energy is relative to hcp Be, α-rhombohedral B, O₂ molecules and orthorhombic S₈.", "The relaxed crystal is itself among the listed phases, one built by analogy with a form of Zn₄B₆O₁₂S.", "No moments survive from a start with parallel spins.", "The band gap is direct, at Γ."]}, "run_times": {"relaxation_and_ground_state": ["The learned potential PET-MAD, first guess at the structure, which DFT may not use (23 atoms): 16 s on 4 vCPUs (Intel Xeon).", "r²SCAN single point, 2 runs (23 atoms): 15 s (6×6×6 k-mesh) and 16 s (4×4×4 k-mesh, spin-polarised) on 4 vCPUs (Intel Xeon).", "r²SCAN relaxation (23 atoms, 4×4×4 k-mesh, 5 steps): 14 s on 4 vCPUs (Intel Xeon).", "r²SCAN single point with band energies, 2 runs (23 atoms, 4×4×4 k-mesh): 12 s (bands at 11 k-points) and 21 s (bands at 33 k-points) on 4 vCPUs (Intel Xeon).", "Together these used 6.3 vCPU-minutes."]}}